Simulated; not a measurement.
{"formula": "C8H10N4O4", "space_group": "P-1", "property": "Bader charges", "method": {"name": "r²SCAN+rVV10, with Bader's analysis of the density", "program": "our DFT code", "known_error": "In our tests on over 100 crystals, our DFT code's and VASP's mean charges of an element differed by 0.01 e in the median, and by about 0.3 e at most, in perchlorates, where our DFT code's match a calculation with all the electrons."}, "notes": ["Sites are numbered by element in the order of the structure's list, and are given only where an element's atoms differ by 0.05 e or more.", "A Bader charge is not an oxidation state: in a salt it's usually smaller, and in an alloy it also counts how the atoms share the space.", "Our own script averages the atoms' charges, and gives any maximum of the density on a bond between two like atoms of a non-metal or metalloid to those atoms.", "The remaining notes are on the crystal's structure and ground state.", "In a crystal of molecules, the gap in r²SCAN+rVV10 was typically 35 to 45% narrower than by G₀W₀ in our tests."], "structure": {"cell": {"a": 8.17, "b": 8.052, "c": 8.391, "alpha": 111.45, "beta": 99.7, "gamma": 109.91}, "sites": [["C", "2i", 0.0406, 0.1986, 0.2985], ["C", "2i", 0.1095, 0.7686, 0.6362], ["C", "2i", 0.1513, 0.3926, 0.9179], ["C", "2i", 0.1614, 0.8406, 0.5161], ["C", "2i", 0.2385, 0.2842, 0.9821], ["C", "2i", 0.3199, 0.644, 0.6269], ["C", "2i", 0.372, 0.7145, 0.5054], ["C", "2i", 0.3853, 0.2468, 0.9105], ["H", "2i", 0.0155, 0.7005, 0.8876], ["H", "2i", 0.0009, 0.3114, 0.8689], ["H", "2i", 0.0982, 0.9226, 0.4737], ["H", "2i", 0.192, 0.539, 0.0294], ["H", "2i", 0.1964, 0.4139, 0.8095], ["H", "2i", 0.2793, 0.0168, 0.1734], ["H", "2i", 0.3092, 0.8872, 0.2693], ["H", "2i", 0.3858, 0.5648, 0.672], ["H", "2i", 0.4791, 0.693, 0.4516], ["H", "2i", 0.4498, 0.876, 0.0825], ["O", "2i", 0.1306, 0.129, 0.3614], ["O", "2i", 0.2957, 0.8975, 0.1544], ["O", "2i", 0.4361, 0.3085, 0.8056], ["O", "2i", 0.4492, 0.1431, 0.9693], ["N", "2i", 0.0716, 0.254, 0.1669], ["N", "2i", 0.1878, 0.6696, 0.6916], ["N", "2i", 0.2026, 0.2214, 0.0988], ["N", "2i", 0.2919, 0.8122, 0.4497]], "relaxed_in": "r²SCAN+rVV10", "starting_structure": "a measured one from the Crystallography Open Database"}, "values": {"mean_charges_e": {"C": 0.76, "H": 0.3, "O": -1.23, "N": -1.05}, "charges_of_unlike_sites_e": {"C1": 1.51, "C2": 0.56, "C3": -0.05, "C4": 0.57, "C5": 0.68, "C6": 0.58, "C7": 0.55, "C8": 1.7, "H1": 0.48, "H2": 0.06, "H3": 0.15, "H4": 0.07, "H5": 0.08, "H6": 0.63, "H7": 0.63, "H8": 0.11, "H9": 0.13, "H10": 0.67, "N1": -0.86, "N2": -1.26, "N3": -0.77, "N4": -1.29}, "mean_basin_volumes_Å3": {"C": 7.9, "H": 4.2, "O": 16.6, "N": 13.9}}, "ground_state": {"method": "r²SCAN+rVV10", "program": "our DFT code", "energy_above_hull_meV_per_atom": 236, "magnetic_order": "none"}, "notes_on_the_results": {"notes": ["The remaining notes are on the crystal's structure and ground state.", "Its volume ends 6% smaller than in the measured structure from which it began. The calculation leaves out thermal and zero-point expansion."]}, "run_times": {"this_property": ["Our DFT code, r²SCAN+rVV10 single point with Bader charges (52 atoms, 96 k-points): 29 s on 16 vCPUs (AMD EPYC)."]}}